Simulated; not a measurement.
{"formula": "CrTiSnO6", "space_group": "P4_2nm", "property": "refractive index and optical absorption", "method": {"name": "r²SCAN+U by independent particles, moved to HSE06's gap, without excitons, local fields, phonons or spin–orbit coupling", "program": "dft", "known_error": "We have no test on magnets, and in our tests on 54 other crystals with direct gaps over 1.2 eV, it missed the refractive index measured below the gap by 3% on average."}, "notes": ["HSE06 can hold up moments and open a false gap in a compound that is really a metal, as many with one d electron or a mixed valence are.", "The onsets share the error of HSE06's gap. In our tests on 44 magnetic insulators of 3d metals, HSE06 missed the measured gap, mostly an edge of absorption, by 0.7 eV on average, and was usually too wide.", "Coordinates of k are in the reciprocal axes of the conventional cell.", "The remaining notes are on the crystal's structure and ground state.", "r²SCAN+U can choose the wrong magnetic order, or give one to a crystal that really has none."], "caution": "Some of these results are doubtful; see the notes after them.", "values": {"refractive_index_at_long_wavelengths": 2.42, "electronic_permittivity": 5.85, "refractive_index_at_589_nm": 2.72, "birefringence_at_long_wavelengths": 0.022, "birefringence_at_589_nm": 0.001, "abbe_number": null, "onset_of_direct_absorption_at_1_per_μm_eV": 1.9, "onset_above_band_gap_eV": 0.01, "onset_of_direct_absorption_at_10_per_μm_eV": 2.63, "direct_absorption_at_589_nm_per_μm": 3.0, "efficiency_of_an_ideal_solar_cell_0.5_μm_thick_by_direct_absorption_percent": 24.5}, "structure": {"cell": {"a": 4.584, "c": 9.134}, "sites": [["Cr", "2a", 0, 0, 0], ["Ti", "2a", 0, 0, 0.3295], ["Sn", "2a", 0, 0, 0.6675], ["O", "4c", 0.1868, 0.1868, 0.166], ["O", "4c", 0.1991, 0.1991, 0.8433], ["O", "4c", 0.2078, 0.2078, 0.4952]], "relaxed_in": "r²SCAN+U (U = 1 eV on Cr and 1.4 eV on Ti)", "starting_structure": "a calculated one from the Alexandria database"}, "ground_state": {"method": "r²SCAN+U", "program": "dft", "energy_above_hull_meV_per_atom": 67, "magnetic_order": "ferromagnetic", "kind_of_order_is_decided_in_this_method": false}, "notes_on_the_results": {"notes": ["Every transition is moved up by 1.32 eV, which makes the least direct gap 1.89 eV, as in HSE06. That is also its band gap.", "The transition across r²SCAN+U's least direct gap, at a point near k = (0, 0, 0.42), is weak: its Kane energy 2|p|²/m is 0.04 eV, as a mean over polarisations (0.05 across c and 0.00 along c). That is summed over the 2 transitions within about 0.03 eV of the lowest. The first transition at that point whose mean Kane energy is 1 eV or more lies 2.69 eV higher.", "Some polarisation reaches 1 per μm at 1.89 eV, and at 2.11 eV all of them do, a spread of 0.22 eV. By axis, it is first reached at 1.89 eV across c and 2.11 eV along c.", "Up to 9 eV, the mean ε₂, smoothed, has peaks of 4.7 at 2.9 eV, 6.5 at 5.8 eV and 6.2 at 8.2 eV.", "Light of 589 nm lies above the direct gap, so the index there is the real part of a complex one, which we haven't tested and which can change fast with the wavelength. The mean index rises by 0.0567 from 656 to 486 nm, for an Abbe number of 30.5, which doesn't count, since the crystal absorbs at or near those wavelengths.", "Sunlight (AM1.5G) offers 17.3 mA/cm² above the band gap of 1.89 eV, of which a film 500 nm thick on a mirror, with no reflection at its front, absorbs 16.7. With only the radiative loss of a perfect absorber with that gap, a film's efficiency would be 24.5%. That is as uncertain as the absorption near the edge.", "The shift exceeds the gap that it corrects, so the strength of the absorption near the edge is uncertain. Where that absorption is strong, the index is uncertain too, even at long wavelengths. In a magnet one shift for all transitions is crude, and those within an ion's own shell, which colour many such crystals, are missing.", "The remaining notes are on the crystal's structure and ground state.", "The magnetic order is undecided, since the lowest states are too close to rank with confidence.", "The gap depends on the order: in r²SCAN+U and on the same k-points, another state, with opposed spins and no net moment, has a gap that is 0.28 eV wider.", "In our tests on oxides of tetravalent or pentavalent Cr, so narrow a gap in r²SCAN with a U was typically a quarter of HSE06's. So it may be several times too narrow, though the only one that we could set against measurement was too wide."]}, "run_times": {"this_property": ["HSE06 single point with band energies (18 atoms, 75 k-points, bands at 5 k-points, spin-polarised): 72 s on 16 vCPUs (AMD EPYC).", "r²SCAN+U single point with independent-particle optics, 2 runs (18 atoms, 200 k-points, spin-polarised): 2.2 min (1 k-point for the optics, 43 empty bands) and 22 min (66 empty bands) on 4 vCPUs (AMD EPYC).", "Together these used 1.9 vCPU-hours."]}}